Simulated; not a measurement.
{"formula": "Mg2ZrRh4Ge", "space_group": "P4/mmm", "property": "Bader charges", "method": {"name": "r²SCAN, with Bader's analysis of the density", "program": "our DFT code", "known_error": "In our tests on over 100 crystals, our DFT code's and VASP's mean charges of an element differed by 0.01 e in the median, and by about 0.3 e at most, in perchlorates, where our DFT code's match a calculation with all the electrons."}, "notes": ["A Bader charge is not an oxidation state: in a salt it's usually smaller, and in an alloy it also counts how the atoms share the space.", "Our own script averages the atoms' charges, and gives any maximum of the density on a bond between two like atoms of a non-metal or metalloid to those atoms.", "Electrons between the atoms, as in an electride, count as an atom's unless the density has a maximum there."], "values": {"mean_charges_e": {"Mg": 1.59, "Zr": 1.65, "Rh": -1.25, "Ge": 0.17}, "mean_basin_volumes_Å3": {"Mg": 5.0, "Zr": 12.7, "Rh": 20.7, "Ge": 14.3}}, "structure": {"cell": {"a": 4.329, "c": 6.39}, "sites": [["Mg", "1a", 0, 0, 0], ["Mg", "1d", 0.5, 0.5, 0.5], ["Zr", "1b", 0, 0, 0.5], ["Rh", "4i", 0, 0.5, 0.2357], ["Ge", "1c", 0.5, 0.5, 0]], "relaxed_in": "r²SCAN", "starting_structure": "a calculated one from the Open Quantum Materials Database"}, "ground_state": {"method": "r²SCAN", "program": "our DFT code", "energy_above_hull_meV_per_atom": 12, "magnetic_order": "none"}, "run_times": {"this_property": ["Our DFT code, r²SCAN single point with Bader charges (8 atoms, 720 k-points): 22 s on 4 vCPUs (AMD EPYC)."]}}